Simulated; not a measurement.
{"formula": "Zr2Ti", "space_group": "Cmcm", "property": "electric field gradients and quadrupole couplings", "method": {"name": "r²SCAN", "program": "dft", "known_error": "In our tests on 74 crystals, none a known magnet or with a U, 83 quadrupole couplings lay typically 10% from the measured ones, but small ones can be far off, and in four salts with nearly degenerate d orbitals Fe's Mössbauer splittings were mostly 1.6 to 3 times too large."}, "notes": ["The gradients are for atoms at rest. Vzz is the tensor's principal value of largest size. A coupling is the size of eQVzz/h, for the isotope's tabulated quadrupole moment Q (Stone, IAEA, INDC(NDS)-0833, 2021). A site's number counts its element's sites in the structure's order.", "The gradients are those of the magnetic state, whose order, uneven filling of the orbitals or slight distortion can give a site a gradient or an asymmetry that the structure's symmetry forbids. Where it makes a site's atoms differ, the largest is given. An NQR line leaves out the hyperfine field of that order, which would split it."], "caution": "Some of these results are doubtful; see the notes after them.", "values": {"sites": {"Zr1": {"Vzz_1e21_V_per_m2": 3.66, "asymmetry": 0.09, "isotope": "91Zr", "quadrupole_coupling_size_MHz": 15.6, "highest_NQR_line_MHz": 4.67}, "Zr2": {"Vzz_1e21_V_per_m2": 7.21, "asymmetry": 0.33, "isotope": "91Zr", "quadrupole_coupling_size_MHz": 30.7, "highest_NQR_line_MHz": 9.02}, "Ti": {"Vzz_1e21_V_per_m2": 1.48, "asymmetry": 0.14, "Vzz_axis": "along c", "isotope": "49Ti", "quadrupole_coupling_size_MHz": 8.86, "highest_NQR_line_MHz": 1.89}}}, "structure": {"cell": {"a": 3.18, "b": 16.305, "c": 4.972}, "sites": [["Zr", "4c", 0, 0.1018, 0.25], ["Zr", "4c", 0, 0.7798, 0.25], ["Ti", "4c", 0, 0.4464, 0.25]], "relaxed_in": "r²SCAN", "starting_structure": "a calculated one from the Open Quantum Materials Database"}, "ground_state": {"method": "r²SCAN", "program": "dft", "energy_above_hull_meV_per_atom": 48, "magnetic_order": "antiferromagnetic", "kind_of_order_is_decided_in_this_method": false}, "notes_on_the_results": {"notes": ["At Zr1 and Zr2, a coarser mesh of k-points may change the gradient by up to a quarter, or by 0.04 × 10²¹ V/m² where it is small.", "The remaining notes are on the crystal's structure and ground state.", "The magnetic order is undecided, since the lowest states are too close to rank with confidence. Only some starts reach its moments, and DFT often gives such a metal moments that the real one lacks, so this one's may not be real."]}, "run_times": {"this_property": ["r²SCAN single point with electric field gradients, 2 runs (12 atoms, spin-polarised): 50 s (336 k-points) and 78 s (720 k-points) on 16 vCPUs."]}}